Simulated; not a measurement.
{"formula": "BaCu2Ga", "space_group": "P6_3/mmc", "property": "optical response and colour of a metal", "method": {"name": "r²SCAN", "program": "dft", "known_error": "In our tests on 21 metals, its reflectance near 633 nm missed the measured one by 4 percentage points in the median, but by 19 to 28 in copper, TiN and AuAl₂, and in an earlier test by 38 in VN."}, "notes": ["The spectrum is that of independent particles, without local fields or spin–orbit coupling. The free electrons' damping isn't calculated, but taken as 0.1 eV. The transitions between bands are smeared by 0.1 eV, and their lifetimes, which would smooth peaks and dips, are left out.", "A reflectance is a flat surface's at normal incidence, and the colour is that of its mirror reflection in daylight. They and ε are means over polarisations. The film is free-standing and has that mean ε, and the sunlight is AM1.5G. The sphere is far smaller than the wavelength, and a value for a range is a mean over photon energy. The dip is the lowest clear local minimum from 390 to 750 nm, and its place is only rough.", "r²SCAN puts the filled d bands of Cu too high, so any transitions from them begin too low, in a true metal by some tenths of an eV.", "The lowest plasmon is taken as the first energy at which ε₁ rises through zero with an ε₂ under 2, or under 5 if that zero is sharp. The strongest peak of energy loss can lie far higher."], "values": {"unscreened_plasma_energy_of_free_electrons_eV": 5.1, "least_unscreened_plasma_energy_over_polarisations_eV": 2.1, "polarisation_of_plasmon_and_onset": "across c", "lowest_plasmon_eV": 3.04, "interband_onset_eV": null, "width_of_clear_window_above_plasmon_eV": 0.0, "reflectance_percent": {"450 nm": 45, "550 nm": 63, "633 nm": 60, "650 nm": 59}, "permittivity_at_633_nm": {"ε1": -6.1, "ε2": 14}, "dip_in_reflectance": {"wavelength_nm": 400, "reflectance_percent": 23}, "interband_ε2": {"0.5 eV": 27, "0.75 eV": 19, "1 eV": 20, "1.25 eV": 18, "1.5 eV": 14, "2 eV": 13, "3 eV": 3.9, "5 eV": 4.2}, "plasmonic_quality_−ε1/ε2_at_633_nm": 0.45, "colour_CIELAB": {"L*": 83, "a*": -5, "b*": 16, "C*": 17}, "sunlight_absorbed_by_an_opaque_piece_percent": 39, "daylight_through_a_10_nm_film_percent": 44, "width_of_hyperbolic_range_eV": 0.0, "absorption_of_a_small_sphere_in_water_um2_per_um3": {"400 to 700 nm": 35, "700 to 1350 nm": 5.6}, "mean_interband_ε2_from_800_to_2500_nm": 19}, "structure": {"cell": {"a": 4.27, "c": 11.376}, "sites": [["Ba", "2c", "1/3", "2/3", 0.25], ["Cu", "4f", "1/3", "2/3", 0.5282], ["Ga", "2a", 0, 0, 0]], "relaxed_in": "r²SCAN", "starting_structure": "a calculated one from the Alexandria database"}, "ground_state": {"method": "r²SCAN", "program": "dft", "energy_above_hull_meV_per_atom": 4, "magnetic_order": "none"}, "notes_on_the_results": {"notes": ["The free electrons' plasma energy is 5.10 eV (6.1 across c and 2.1 along c). The plasmon is given for light polarised across c, where the crystal conducts best. With the transitions between bands, the lowest plasmon lies at 3.04 eV, where that polarisation's ε₁ rises through zero and ε₂, with the free electrons' part, is 3.1. With such a loss a zero counts only if its width is under a fifth of its energy, and this one's width is 0.46 eV. By axis, the lowest plasmons are: 3.04 eV across c and 6.82 eV (a zero at 0.62 eV is too damped) along c.", "Up to 8 eV, the mean ε₂ of the transitions between bands has local peaks of 9.5 at 4.0 eV and 4.0 at 6.5 eV. For light polarised across c, the ε₂ of the transitions between bands is already over 1 at 0.3 eV, the lowest energy that is looked at, so no onset is given. It is over 1 at the plasmon, so no clear window, in which it would stay under 1, opens there.", "At 633 nm, by axis, ε is −9.5 + 12i across c and 0.65 + 16i along c. Depending on the polarisation, it reflects 65% across c and 49% along c, a contrast of 16 points.", "Between 0.5 and 5 eV, a small sphere of it in water absorbs with its most prominent peak at 2.77 eV, where its cross-section for each volume is 67 μm² per μm³ and ε is −3.1 + 3.3i for the polarisation that absorbs most. By 5 eV that cross-section has risen further, to 117. The sphere's plasmon needs ε₁ near −3.5 and a small ε₂.", "From 0.62 eV to 1.97 eV, ε₁ is negative for one polarisation and positive for another, and that is the widest of several such stretches. But to count as hyperbolic it has to be larger in size than ε₂ in both, and no such range is 0.05 eV wide. Within that stretch it comes nearest at 0.88 eV, where ε is −39 + 28i across c and 9.5 + 15i along c."]}, "run_times": {"this_property": ["r²SCAN single point with independent-particle optics (8 atoms, 400 k-points, 124 bands, k·p interpolation between the k-points): 79 s on 4 vCPUs (AMD EPYC)."]}}